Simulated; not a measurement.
{"formula": "Cu6VWSe8", "space_group": "F-43m", "property": "band gap", "method": {"name": "HSE06, without phonons or spin–orbit coupling, but for the values that name the coupling", "program": "dft", "known_error": "In our tests on 44 magnetic insulators of 3d metals, HSE06 missed the measured gap, mostly an edge of absorption, by 0.7 eV on average, and was usually too wide."}, "notes": ["Whether the gap is direct is left open, since the calculated cell is nearly 8 copies of a smaller one, whose bands it folds together.", "HSE06 can open a false gap in a magnetic chalcogenide, pnictide or intermetallic compound of V, Cr, Fe, Co or Ni that is really a metal, or make a real gap far too wide: in one of our tests three times the measured one.", "That is with the moments along c, and is only an estimate, since a magnet's band edges may be other states in the two methods.", "The remaining notes are on the crystal's structure and ground state.", "r²SCAN can choose the wrong magnetic order, or give one to a crystal that really has none."], "caution": "The crystal's structure or ground state is in some doubt; see the notes after the results.", "values": {"band_gap_eV": 1.26, "gap_type": null, "least_direct_gap_eV": null, "band_gap_with_spin_orbit_eV": 1.23}, "structure": {"cell": {"a": 11.235}, "sites": [["Cu", "24f", 0.2509, 0, 0], ["V", "4a", 0, 0, 0], ["W", "4b", 0.5, 0.5, 0.5], ["Se", "16e", 0.1226, 0.1226, 0.1226], ["Se", "16e", 0.623, 0.623, 0.623]], "relaxed_in": "r²SCAN", "starting_structure": "a calculated one, made by putting other elements into a structure from the Materials Project or the Crystallography Open Database and relaxing it with the learned potential PET-OMat"}, "ground_state": {"method": "r²SCAN", "program": "dft", "energy_above_hull_meV_per_atom": 25, "band_gap_eV": 0.13, "band_gap_with_spin_orbit_eV": 0.1, "magnetic_order": "ferromagnetic", "kind_of_order_is_decided_in_this_method": false}, "notes_on_the_results": {"notes": ["The gap with spin–orbit coupling is HSE06's, less the 0.03 eV that the coupling takes from the gap in r²SCAN on this structure.", "The coupling changes the ground state's gap by at most a third, and on average narrows its direct gaps by under a third of the least one, so the bands are taken not to be inverted by it.", "The remaining notes are on the crystal's structure and ground state.", "A distortion to a lower symmetry strains the crystal by up to 0.9% and shifts atoms by up to 0.03 Å, which is averaged out in the structure that is given.", "The ground state's band edges weren't searched for again with spin–orbit coupling, so its gap with that may be too wide.", "Calculated moments can open a gap as narrow as this crystal's in one that is really a metal, as r²SCAN's do in TaSe₂, though a real gap may also be wider."]}, "run_times": {"this_property": ["HSE06 single point with band energies (16 atoms, 3×3×3 k-mesh, bands at 6 k-points, spin-polarised): 2.3 min on 16 vCPUs (AMD EPYC)."]}}